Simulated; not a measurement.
{"formula": "Ag5BiSe4", "space_group": "Immm", "property": "Bader charges", "method": {"name": "r²SCAN, with Bader's analysis of the density", "program": "our DFT code", "known_error": "In our tests on over 100 crystals, our DFT code's and VASP's mean charges of an element differed by 0.01 e in the median, and by about 0.3 e at most, in perchlorates, where our DFT code's match a calculation with all the electrons."}, "notes": ["Sites are numbered by element in the order of the structure's list, and are given only where an element's atoms differ by 0.05 e or more.", "A Bader charge is not an oxidation state: in a salt it's usually smaller, and in an alloy it also counts how the atoms share the space.", "Our own script averages the atoms' charges, and gives any maximum of the density on a bond between two like atoms of a non-metal or metalloid to those atoms.", "The values leave out spin–orbit coupling.", "The remaining notes are on the crystal's structure and ground state.", "The ground state's two gaps alone don't show whether spin–orbit coupling has inverted the bands.", "r²SCAN puts Cu's and Ag's filled d levels too high, so such a compound's gap is typically 0.6 to 1.1 eV too narrow, and can close.", "With spin–orbit coupling a gap in r²SCAN is usually too narrow, unless the bands are inverted, so it needn't be nearer the real one than the gap without."], "structure": {"cell": {"a": 4.201, "b": 7.877, "c": 14.607}, "sites": [["Ag", "2a", 0, 0, 0], ["Ag", "8l", 0, 0.2334, 0.3161], ["Bi", "2d", 0.5, 0, 0.5], ["Se", "4h", 0, 0.2701, 0.5], ["Se", "4j", 0.5, 0, 0.2974]], "relaxed_in": "r²SCAN", "starting_structure": "a calculated one from the Alexandria database"}, "values": {"mean_charges_e": {"Ag": 0.33, "Bi": 1.15, "Se": -0.7}, "charges_of_unlike_sites_e": {"Ag1": 0.4, "Ag2": 0.31}, "mean_basin_volumes_Å3": {"Ag": 22.3, "Bi": 23.6, "Se": 26.6}}, "ground_state": {"method": "r²SCAN", "program": "our DFT code", "energy_above_hull_meV_per_atom": 65, "magnetic_order": "none"}, "run_times": {"this_property": ["Our DFT code, r²SCAN single point with Bader charges (10 atoms, 192 k-points): 21 s on 4 vCPUs (AMD EPYC)."]}}